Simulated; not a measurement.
{"formula": "Ga7Te10", "space_group": "R32", "property": "Bader charges", "method": {"name": "r²SCAN+rVV10, with Bader's analysis of the density", "program": "our DFT code", "known_error": "In our tests on over 100 crystals, our DFT code's and VASP's mean charges of an element differed by 0.01 e in the median, and by about 0.3 e at most, in perchlorates, where our DFT code's match a calculation with all the electrons."}, "notes": ["Sites are numbered by element in the order of the structure's list, and are given only where an element's atoms differ by 0.05 e or more.", "A Bader charge is not an oxidation state: in a salt it's usually smaller, and in an alloy it also counts how the atoms share the space.", "Our own script averages the atoms' charges, and gives any maximum of the density on a bond between two like atoms of a non-metal or metalloid to those atoms.", "The values leave out spin–orbit coupling.", "The remaining notes are on the crystal's structure and ground state.", "Without spin–orbit coupling, a narrow gap in r²SCAN+rVV10 of a compound of Sb, Te, Hg or Tl can be too wide as well as too narrow."], "values": {"mean_charges_e": {"Ga": 0.65, "Te": -0.46}, "charges_of_unlike_sites_e": {"Ga1": 0.48, "Ga2": 0.68, "Ga3": 0.68}, "mean_basin_volumes_Å3": {"Ga": 17.7, "Te": 41.0}}, "structure": {"cell": {"a": 14.389, "c": 17.886}, "sites": [["Ga", "6c", 0, 0, 0.069], ["Ga", "18f", 0.0042, 0.4166, 0.7488], ["Ga", "18f", 0.0787, 0.1929, 0.2691], ["Te", "6c", 0, 0, 0.332], ["Te", "9d", 0.5872, 0, 0], ["Te", "9e", 0.1717, 0, 0.5], ["Te", "18f", 0.0316, 0.4665, 0.3954], ["Te", "18f", 0.0532, 0.8621, 0.1279]], "relaxed_in": "r²SCAN+rVV10", "starting_structure": "a measured one from the Crystallography Open Database"}, "ground_state": {"method": "r²SCAN+rVV10", "program": "our DFT code", "energy_above_hull_meV_per_atom": 0, "magnetic_order": "none"}, "run_times": {"this_property": ["Our DFT code, r²SCAN+rVV10 single point with Bader charges (34 atoms, 54 k-points): 64 s on 16 vCPUs (AMD EPYC)."]}}